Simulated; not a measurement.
{"formula": "KAg2GaF6", "space_group": "P2_1/c", "property": "effective masses", "method": {"name": "r²SCAN without spin–orbit coupling or phonons, as the bare bands' conductivity masses, averaged over each edge's carriers at 300 K", "program": "The DFT code and BoltzTraP2 26.3.1", "known_error": "We have no test on bands as narrow as its holes', whose masses depend strongly on the functional, and whose real carriers often hop as small polarons, while in our tests the electrons' masses of 12 semiconductors were 8% off HSE06's."}, "notes": ["A carrier's mass is the harmonic mean over directions.", "The distance to the next band is the least at one k-point, among the states within 0.1 eV of the edge.", "Coordinates of k are in the reciprocal axes of the conventional cell.", "The remaining notes are on the crystal's structure and ground state.", "r²SCAN puts Cu's and Ag's filled d levels too high, so such a compound's gap is typically 1 to 2 eV too narrow, and can close."], "values": {"electron_mass_mₑ": 0.52, "electron_masses_by_direction_mₑ": {"along b": 0.5, "at 16° from the normal to the bc plane": 0.52, "at 16° from c": 0.54}, "electron_density_of_states_mass_mₑ": 0.52, "effective_density_of_conduction_states_at_300_K_per_cm3": 9.3e+18, "conduction_bottom_at": "Γ", "distance_to_the_next_conduction_band_eV": 2.13, "hole_mass_mₑ": 9.7, "hole_masses_by_direction_mₑ": {"along b": 5.7, "at 7° from the normal to the bc plane": 9.3, "at 7° from c": 40}, "hole_density_of_states_mass_mₑ": 10, "effective_density_of_valence_states_at_300_K_per_cm3": 7.9e+20, "valence_top_at": "zone-boundary point k = (0.5, 0, 0)", "distance_to_the_next_valence_band_eV": 0.0}, "structure": {"cell": {"a": 5.789, "b": 6.153, "c": 9.985, "beta": 124.43}, "sites": [["K", "2a", 0, 0, 0], ["Ag", "4e", 0.2226, 0.0464, 0.739], ["Ga", "2d", 0.5, 0, 0.5], ["F", "4e", 0.1927, 0.1588, 0.4637], ["F", "4e", 0.2565, 0.745, 0.8995], ["F", "4e", 0.418, 0.0965, 0.2958]], "relaxed_in": "r²SCAN", "starting_structure": "a calculated one from the Alexandria database"}, "ground_state": {"method": "r²SCAN", "program": "dft", "energy_above_hull_meV_per_atom": 17, "magnetic_order": "none"}, "run_times": {"this_property": ["r²SCAN single point with band energies, 5 runs (20 atoms, 36 k-points): from 18 s (bands at 195 k-points) to 33 s (bands at 320 k-points) on 16 vCPUs (Intel Xeon), summing to 2.0 min.", "BoltzTraP2, band interpolation and Boltzmann transport (20 atoms, 9 bands, 514 irreducible k-points): 8 s on 4 vCPUs (AMD EPYC).", "Together these used 33 vCPU-minutes."]}}